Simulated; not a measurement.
{"formula": "LiTh2Si2", "space_group": "P4/mbm", "property": "relaxed structure and formation energy", "method": {"name": "r²SCAN", "program": "our DFT code", "known_error": "On alloys and other crystals with few anions or none in our tests, it missed measured formation enthalpies by 0.05 eV per atom and volumes by 1.5% on average. Its competing phases and elements may have used any of our builds. Put on one zero, their energies agreed within 0.13 meV per atom in nine of ten, but about one magnetic run in fifty ended in another state."}, "notes": ["A learned potential took the relaxation's first steps, and DFT finished it. No distortion of lower symmetry was looked for, except any that an order of spins or orbitals brings, so the crystal may be unstable against one.", "The values with spin–orbit coupling rest on a further run, with no atom moved. All the others leave it out. In our tests on ThN and ThTe, the coupling raised the formation energy by 0.01 eV per atom in our DFT code, but by 0.06 and 0.03 in VASP.", "The hull is built from a list of measured and predicted phases of these elements, in the same method. Most of those were relaxed by a learned potential and then loosely by DFT, which in a few left the potential's cell as it was.", "In our tests the cohesive energies of Th to Cm missed by up to 1 eV per atom.", "The states at the Fermi level are averaged over about 0.1 eV.", "The formation energy is relative to bcc Li, fcc Th and diamond Si.", "Our list of phases has no other structure of this formula, so none was compared.", "Thorium has no stable isotope, so this crystal is radioactive."], "structure": {"cell": {"a": 7.381, "c": 4.304}, "sites": [["Li", "2a", 0, 0, 0], ["Th", "4h", 0.1814, 0.6814, 0.5], ["Si", "4g", 0.3854, 0.8854, 0]], "relaxed_in": "r²SCAN", "before_relaxation": {"source": "a calculated one from the Open Quantum Materials Database", "space_group": "P4/mbm", "cell": {"a": 7.347, "c": 4.294}, "sites": [["Li", "2a", 0, 0, 0], ["Th", "4h", 0.1808, 0.6808, 0.5], ["Si", "4g", 0.3844, 0.8844, 0]]}}, "values": {"formation_energy_eV_per_atom": -0.634, "energy_above_hull_meV_per_atom": 0, "cohesive_energy_eV_per_atom": 5.19, "band_gap_eV": 0.0, "states_at_fermi_level_per_eV_per_atom": 0.21, "unenhanced_sommerfeld_coefficient_mJ_per_K2_per_mol_of_atoms": 0.49, "density_g_per_cm3": 7.47, "volume_Å3_per_atom": 23.45, "magnetic_order": "none", "formation_energy_with_spin_orbit_eV_per_atom": -0.641, "band_gap_with_spin_orbit_eV": 0.0, "states_at_fermi_level_with_spin_orbit_per_eV_per_atom": 0.21, "dimensions_of_bonding": 3, "is_polar": false, "nearest_neighbours_Å": {"Si–Si": 2.39, "Li–Si": 2.97, "Th–Si": 3.03}, "neighbours": {"Li": "4 Si at 2.97 Å and 8 Th at 3.46 Å", "Th": "6 Si (2 at 3.03 and 4 at 3.11 Å), 4 Li at 3.46 Å and 5 Th (1 at 3.79 and 4 at 3.83 Å)", "Si": "1 Si at 2.39 Å, 2 Li at 2.97 Å and 6 Th (2 at 3.03 and 4 at 3.11 Å)"}, "lowest_mixture_of_other_formulas": [{"formula": "Li4Th3Si4", "space_group": "Immm", "share_of_atoms": 0.55, "formation_energy_eV_per_atom": -0.552, "structure_is_from": "Alexandria"}, {"formula": "Th3Si2", "space_group": "P4/mbm", "share_of_atoms": 0.25, "formation_energy_eV_per_atom": -0.683, "structure_is_from": "the Materials Project"}, {"formula": "ThSi", "space_group": "Pnma", "share_of_atoms": 0.2, "formation_energy_eV_per_atom": -0.718, "structure_is_from": "the Materials Project"}], "energy_above_that_mixture_meV_per_atom": -16}, "notes_on_the_results": {"notes": ["The relaxed crystal is itself among the listed phases, one from OQMD.", "No lower state came from starting with parallel spins.", "Its electrons could fill whole bands, but these overlap the next by at least 1.96 eV."]}, "run_times": {"relaxation_and_ground_state": ["The learned potential PET-MAD, first guess at the structure, which DFT may not use (10 atoms): 15 s on 4 vCPUs (AMD EPYC).", "Our DFT code, r²SCAN single point, 5 runs (10 atoms): from 11 s (128 k-points, light settings) to 23 s (384 k-points) on 4 vCPUs (Intel Xeon), summing to 81 s.", "Our DFT code, r²SCAN relaxation (10 atoms, 160 k-points, 5 steps): 17 s on 4 vCPUs (Intel Xeon).", "Our DFT code, r²SCAN single point with band energies (10 atoms, 192 k-points, bands at 118 k-points): 10 s on 16 vCPUs (Intel Xeon).", "Our DFT code, r²SCAN single point with density of states (10 atoms, 108 k-points, 864-point k-mesh for the density of states): 20 s on 4 vCPUs (Intel Xeon).", "Our DFT code, r²SCAN+SOC single point with density of states (10 atoms, 108 k-points, 864-point k-mesh for the density of states): 24 s on 16 vCPUs (Intel Xeon).", "Together these used 18 vCPU-minutes."]}}